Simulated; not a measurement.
{"formula": "Li2VPN4", "space_group": "I-4", "property": "band gap", "method": {"name": "HSE06, without phonons or spin–orbit coupling, but for the values that name the coupling", "program": "dft", "known_error": "In our tests on 150 semiconductors to which it gave 1 to 4 eV, HSE06 missed the measured gap by 0.3 eV on average, and was up to about 1 eV too narrow in ionic ones."}, "notes": ["HSE06's band edges were sought on its k-mesh, at points where the ground state's bands lie at or near their edges, and where its own levels pointed to a narrower gap. So a place that symmetry doesn't fix is usually taken from those bands, and is only rough.", "Coordinates of k are in the reciprocal axes of the conventional cell."], "values": {"band_gap_eV": 2.94, "gap_type": "indirect", "valence_top_at": "near k = (0.59, 0.03, 0)", "conduction_bottom_at": "zone-boundary point k = (0, 0, 1)", "least_direct_gap_eV": 3.24, "least_direct_gap_at": "near k = (0.05, 0.09, 1)", "band_gap_with_spin_orbit_eV": 2.94}, "structure": {"cell": {"a": 4.576, "c": 7.958}, "sites": [["Li", "2a", 0, 0, 0], ["Li", "2c", 0, 0.5, 0.25], ["V", "2b", 0, 0, 0.5], ["P", "2d", 0, 0.5, 0.75], ["N", "8g", 0.1776, 0.2669, 0.6305]], "relaxed_in": "r²SCAN", "starting_structure": "a calculated one from the Alexandria database"}, "ground_state": {"method": "r²SCAN", "program": "dft", "energy_above_hull_meV_per_atom": 40, "band_gap_eV": 1.93, "magnetic_order": "none"}, "notes_on_the_results": {"notes": ["Spin–orbit coupling doesn't change the gap in r²SCAN on this structure, and so is taken not to change HSE06's."]}, "run_times": {"this_property": ["HSE06 single point with band energies (8 atoms, 5×5×5 k-mesh, bands at 5 k-points): 17 s on 16 vCPUs (Intel Xeon).", "r²SCAN+SOC single point with band energies (8 atoms, 5×5×5 k-mesh, with a search for the band edges over many further k-points): 9 s on 16 vCPUs (Intel Xeon).", "Together these used 6.9 vCPU-minutes.", "Of these, the runs added for a study of the band edges with spin–orbit coupling (methods run: r²SCAN+SOC) used 2.4 vCPU-minutes.", "A calculation may also rest on runs that weren't added for it."]}}